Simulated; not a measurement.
{"formula": "Mg5Pd2Ag", "space_group": "Pbam", "property": "Bader charges", "method": {"name": "r²SCAN, with Bader's analysis of the density", "program": "our DFT code", "known_error": "In our tests on over 100 crystals, our DFT code's and VASP's mean charges of an element differed by 0.01 e in the median, and by about 0.3 e at most, in perchlorates, where our DFT code's match a calculation with all the electrons."}, "notes": ["Sites are numbered by element in the order of the structure's list, and are given only where an element's atoms differ by 0.05 e or more.", "A Bader charge is not an oxidation state: in a salt it's usually smaller, and in an alloy it also counts how the atoms share the space.", "Our own script averages the atoms' charges, and gives any maximum of the density on a bond between two like atoms of a non-metal or metalloid to those atoms.", "Electrons between the atoms, as in an electride, count as an atom's unless the density has a maximum there."], "values": {"mean_charges_e": {"Mg": 1.5, "Pd": -2.63, "Ag": -2.24}, "charges_of_unlike_sites_e": {"Mg1": 1.52, "Mg2": 1.46, "Mg3": 1.53}, "mean_basin_volumes_Å3": {"Mg": 6.6, "Pd": 36.8, "Ag": 34.1}}, "structure": {"cell": {"a": 5.692, "b": 11.166, "c": 4.421}, "sites": [["Mg", "2a", 0, 0, 0], ["Mg", "4g", 0.1009, 0.2626, 0], ["Mg", "4h", 0.187, 0.6123, 0.5], ["Pd", "4h", 0.1734, 0.8638, 0.5], ["Ag", "2c", 0, 0.5, 0]], "relaxed_in": "r²SCAN", "starting_structure": "a calculated one from the Alexandria database"}, "ground_state": {"method": "r²SCAN", "program": "our DFT code", "energy_above_hull_meV_per_atom": 41, "magnetic_order": "none"}, "run_times": {"this_property": ["Our DFT code, r²SCAN single point with Bader charges (16 atoms, 288 k-points): 21 s on 16 vCPUs (Intel Xeon)."]}}